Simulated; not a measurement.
{"formula": "SrPbTe2", "space_group": "P4/mmm", "property": "refractive index and optical absorption", "method": {"name": "r²SCAN with spin–orbit coupling, by independent particles, with the shift that would give HSE06's gap without the coupling, and without excitons, local fields or phonons", "program": "dft", "known_error": "In our tests it missed 15 measured gaps of compounds of Tl, Pb or Bi by 0.4 eV on average, mostly too low, and eight refractive indices were 4% too high."}, "notes": ["Each transition is smeared by 0.1 eV, which limits how well an onset is placed.", "The remaining notes are on the crystal's structure and ground state.", "Without spin–orbit coupling, the gap in r²SCAN+rVV10 of a compound of Pb, Bi or Po can be far wider than the real one, as it is in PbTe and Bi₂Te₃.", "With spin–orbit coupling a gap in r²SCAN+rVV10 is usually too narrow, so it needn't be nearer the real one than the gap without."], "values": {"refractive_index_at_long_wavelengths": 3.9, "electronic_permittivity": 15.2, "refractive_index_at_589_nm": 4.33, "refractive_index_at_589_nm_by_polarisation": {"across c": 4.34, "along c": 4.35}, "birefringence_at_long_wavelengths": 0.244, "birefringence_at_589_nm": 0.01, "abbe_number": null, "onset_of_direct_absorption_at_1_per_μm_eV": 0.65, "onset_above_band_gap_eV": 0.11, "onset_of_direct_absorption_at_10_per_μm_eV": 1.31, "direct_absorption_at_589_nm_per_μm": 67, "efficiency_of_an_ideal_solar_cell_0.5_μm_thick_by_direct_absorption_percent": 15.2}, "structure": {"cell": {"a": 4.653, "c": 6.588}, "sites": [["Sr", "1a", 0, 0, 0], ["Pb", "1d", 0.5, 0.5, 0.5], ["Te", "1b", 0, 0, 0.5], ["Te", "1c", 0.5, 0.5, 0]], "relaxed_in": "r²SCAN+rVV10", "starting_structure": "a calculated one from the Open Quantum Materials Database"}, "ground_state": {"method": "r²SCAN+rVV10", "program": "dft", "energy_above_hull_meV_per_atom": 8, "magnetic_order": "none"}, "notes_on_the_results": {"notes": ["Every transition is moved up by 0.12 eV, which without the coupling would make the least direct gap 1.54 eV, as in HSE06. The coupling narrows r²SCAN's least direct gap by 1.01 eV, to 0.41 eV, which the shift makes 0.53 eV. It narrows r²SCAN's band gap by 1.01 eV, and the same change turns the 1.54 eV in HSE06 into 0.53 eV.", "Some polarisation reaches 1 per μm at 0.61 eV, and at 0.79 eV all of them do, a spread of 0.17 eV. By axis, it is first reached at 0.61 eV across c and 0.79 eV along c.", "Up to 8 eV, the mean ε₂, smoothed by 0.1 eV, has peaks of 25 at 2.1 eV and 7.3 at 5.1 eV.", "Light of 589 nm lies above the direct gap, so the index there is the real part of a complex one, which we haven't tested and which can change fast with the wavelength. The mean index doesn't rise from 656 nm to 486, where it is 4.85 and 2.24, so it has no Abbe number.", "Sunlight (AM1.5G) offers 65.6 mA/cm² above the band gap of 0.53 eV, of which a film 500 nm thick on a mirror, with no reflection at its front, absorbs 60.7. With only the radiative loss of a perfect absorber with that gap, a film's efficiency would be 15.2%.", "Without the coupling, by the same functional and shift, absorption would reach 1 per μm at 1.67 eV, which is 0.13 eV above its band gap of 1.54 eV; at 589 nm the absorption would be 23 per μm and the index 5.69; a film's efficiency would be 27.8%."]}, "run_times": {"this_property": ["r²SCAN single point, 2 runs (4 atoms): 4 s (64 k-points) and 5 s (256 k-points) on 4 vCPUs (AMD EPYC).", "r²SCAN single point with band energies, 2 runs (4 atoms, 64 k-points): 5 s (bands at 32 k-points) and 12 s (bands at 66 k-points) on 4 vCPUs.", "HSE06 single point with band energies (4 atoms, 108 k-points, bands at 5 k-points): 11 s on 16 vCPUs (Intel Xeon).", "r²SCAN+SOC single point with band energies (4 atoms, 64 k-points, with a search for the band edges over many further k-points): 7 s on 16 vCPUs (AMD EPYC).", "r²SCAN+SOC single point with independent-particle optics (4 atoms, 256 k-points, 16,384-point k-mesh for the optics, 116 bands): 5.0 min on 16 vCPUs (Intel Xeon).", "r²SCAN single point with independent-particle optics (4 atoms, 256 k-points, 16,384-point k-mesh for the optics, 58 bands): 21 s on 16 vCPUs (AMD EPYC).", "r²SCAN single point with independent-particle optics (4 atoms, 108 k-points, 58 bands, k·p interpolation between the k-points): 22 s on 4 vCPUs (AMD EPYC).", "Together these used 93 vCPU-minutes."]}}